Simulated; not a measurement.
{"material": "amorphous SiO₂/largely crystalline HfO₂ with an oxide layer of 75% Ta and 25% Lu", "family": "dipole layers between amorphous silica and largely crystalline hafnia", "design": {"dopant": "Lu", "codopant": "Ta", "share": 75}, "added_cations_1e14_per_cm2": {"Lu": 1.81, "Ta": 5.44}, "method": "Learned potentials made this structure. NEP89 quenched the two films, and PET-MAD relaxed them, and then, with every mass set to 25 u, melted the middle of the stack at 5000 K, held it at 3200 K for 4.5 ps, cooled it to 1400 K in 9 ps and then to 100 K, and relaxed it. r²SCAN at 500 eV (PAW, Γ point, dipole correction) then relaxed it for up to 12 steps, towards 0.12 eV/Å. Atoms tagged 0 stayed where the potentials put them, and those tagged 2 moved as one body. The undoped stacks' and crystalline oxides' values were calculated beforehand in the DFT code, with the same PAW files. A threshold shift is the vacuum step of a blank, which is the same stack with a layer of HfO₂, less this stack's.", "check_against_measurements": "This method missed its check: for six elements, differences between mean shifts were 0.32 V off, where 0.25 was allowed and predicting no change gives 0.44. That supports a large change's direction, and not its size. The other quantities are unchecked. No measured shift was compared for Lu.", "limits": "There is no silicon channel, gate metal or fixed charge, and the layer was put at the interface by hand. The potentials have no explicit long-range electrostatics. PET-MAD's energies favour large dipoles more than r²SCAN's do, so it probably exaggerates differences between layers. The slab's free faces can set its gap. The melt's height is fixed by an assumed volume for each oxide, which the added thickness mostly repeats.", "note": "This is one small glass. Its step scatters from glass to glass by 0.6 to 1.2 V, depending on the layer, so only the mean of many is a prediction. A state's shares are as the DFT code divides it among the atoms, and another division would give other shares.", "zero_of_the_shifts": "The blank only adds HfO₂ to HfO₂, which should shift nothing, yet its vacuum step lies 0.26 ± 0.05 V from that of the stack with no layer, for an unknown cause. So the zero of these shifts is unsure by about that much, and those from the blank were mostly more negative than the measured ones.", "threshold_shift_of_all_cells_V": {"mean": 0.035, "standard_error": 0.078, "cells": 127, "mean_from_the_stack_with_no_layer": 0.296}, "r2SCAN": {"vacuum_step_hafnia_less_silica_eV": -0.879, "slab_gap_eV": 3.627, "highest_filled_state_shares": {"O": 0.94, "Si": 0.0, "Hf": 0.04, "Lu": 0.01, "Ta": 0.01}, "lowest_empty_state_shares": {"O": 0.34, "Si": 0.01, "Hf": 0.04, "Lu": 0.0, "Ta": 0.61}, "threshold_shift_V": -1.065, "largest_force_left_eV_per_angstrom": 0.109, "dopants": {"Lu": {"effective_coordination_number": 5.12, "oxygen_bond_angstrom": 2.207, "share_of_its_oxygens_on_Si": 0.27, "share_of_its_oxygens_on_Hf": 0.73}, "Ta": {"effective_coordination_number": 4.93, "oxygen_bond_angstrom": 1.935, "share_of_its_oxygens_on_Si": 0.3, "share_of_its_oxygens_on_Hf": 0.56}}, "Si_O_Si_bridges": 41, "oxygens_on_one_Si": 13, "O_O_bonds": 0}, "structure_from_the_learned_potentials": {"cell_angstrom": [10.5, 10.5, 30.0], "elements": "O O O O O Si Si O Si Si Si Si O O O O O O Si O O O Si O Si Si O Si Si O O O O O O Si O O O O Si O O O O Si Si Si O O O Si Si Si O O O O O O O Si O O O Si O O Si Si O O Hf Hf O Hf Hf O Hf O O O O O Hf O O O O Hf O O Hf Hf Hf Hf Hf O Hf O O Hf Hf O O O O O O O O Hf O O Hf O Hf O O O O O Hf O O Hf O O O O O Hf O O O O Hf O Hf O O O Hf O O O O O O Lu O O O O O O O O O Lu O Ta O Ta Ta O O Ta Ta Ta", "tags": "11100010101011010011110001001100010111001110101101010011110111000111000021212112221112111112212111112221211122222222222121111112212221112112122211111111111111111111111111", "positions_angstrom": [[8.318, 10.465, 10.812], [1.164, 7.919, 9.854], [8.094, 3.141, 16.411], [3.056, 2.138, 5.496], [9.836, 2.84, 7.789], [6.588, 8.017, 8.746], [8.569, 6.863, 13.735], [6.633, 6.939, 7.541], [2.763, 8.21, 9.565], [5.746, 5.693, 7.053], [6.726, 3.53, 11.139], [9.728, 3.36, 6.234], [8.603, 1.404, 13.549], [2.319, 0.626, 14.347], [7.892, 8.933, 8.591], [10.433, 10.328, 12.415], [4.562, 0.267, 6.663], [6.863, 2.815, 7.729], [7.759, 6.387, 10.849], [2.271, 0.779, 11.722], [8.082, 2.676, 11.311], [6.652, 7.378, 10.205], [1.737, 2.535, 6.33], [1.404, 1.349, 7.406], [3.181, 6.99, 6.909], [0.37, 6.499, 10.099], [0.522, 5.616, 8.738], [4.098, 9.515, 7.53], [9.09, 2.576, 12.551], [3.977, 9.675, 12.953], [2.936, 9.624, 8.682], [5.341, 8.984, 8.419], [10.031, 4.957, 6.36], [0.129, 2.379, 12.134], [1.696, 6.51, 6.508], [0.69, 0.992, 11.502], [3.63, 8.099, 10.922], [0.046, 10.066, 15.244], [3.284, 7.019, 8.544], [5.412, 4.876, 8.415], [3.239, 0.595, 13.004], [0.543, 1.286, 9.904], [7.257, 4.905, 10.49], [1.871, 3.975, 7.098], [6.023, 3.683, 12.59], [6.883, 3.196, 6.134], [1.152, 6.44, 13.007], [1.326, 5.938, 15.823], [3.531, 8.483, 6.407], [1.657, 5.486, 14.258], [0.426, 2.668, 5.374], [3.671, 8.098, 12.585], [5.512, 3.273, 8.529], [0.095, 1.511, 8.361], [9.264, 6.722, 10.314], [8.365, 8.481, 13.894], [0.998, 5.837, 11.474], [1.732, 10.434, 17.264], [6.562, 4.777, 6.005], [4.188, 1.897, 13.085], [7.251, 6.763, 18.841], [8.555, 10.145, 9.35], [9.449, 0.382, 8.264], [4.343, 6.039, 6.329], [8.344, 2.953, 5.526], [5.216, 2.924, 13.791], [5.682, 2.861, 10.081], [4.657, 7.138, 13.392], [0.892, 5.282, 7.2], [4.426, 1.811, 6.287], [4.299, 2.592, 7.71], [5.72, 2.302, 5.439], [7.337, 1.833, 24.196], [0.315, 2.936, 20.495], [2.084, 0.69, 24.615], [0.221, 8.726, 17.175], [3.837, 1.84, 24.196], [5.617, 9.487, 20.89], [9.11, 0.305, 19.332], [2.081, 5.943, 24.623], [0.334, 3.093, 22.617], [9.084, 8.383, 24.565], [9.054, 1.802, 20.709], [7.279, 9.349, 18.885], [3.849, 2.873, 20.486], [5.589, 0.689, 24.619], [0.432, 1.385, 19.064], [3.732, 4.098, 18.838], [2.134, 4.252, 20.91], [7.333, 2.913, 20.428], [0.473, 6.918, 18.659], [0.332, 5.618, 22.809], [3.832, 7.093, 24.193], [0.323, 7.998, 20.547], [9.085, 9.751, 23.087], [5.65, 5.567, 19.113], [7.325, 8.024, 20.479], [5.512, 4.249, 20.879], [2.059, 5.533, 19.183], [9.108, 6.964, 20.647], [9.082, 5.941, 24.626], [0.334, 1.836, 24.196], [5.586, 9.754, 23.09], [7.287, 4.226, 18.958], [5.584, 5.945, 24.623], [2.033, 6.932, 20.746], [5.413, 2.604, 17.204], [5.599, 1.724, 20.586], [7.337, 0.368, 22.798], [5.584, 3.132, 24.57], [9.085, 3.128, 24.579], [2.084, 9.757, 23.087], [2.081, 8.384, 24.559], [0.333, 8.344, 22.606], [7.335, 7.09, 24.195], [0.333, 0.371, 22.801], [9.084, 4.5, 23.104], [7.344, 3.091, 22.617], [5.58, 8.386, 24.565], [2.095, 9.546, 20.965], [3.835, 8.345, 22.607], [2.102, 7.735, 12.952], [3.978, 3.959, 16.759], [5.599, 6.948, 20.735], [9.044, 9.493, 20.914], [5.474, 0.211, 19.218], [5.309, 5.451, 16.997], [7.339, 8.34, 22.609], [3.833, 5.618, 22.81], [5.926, 0.019, 17.161], [3.838, 0.371, 22.803], [5.584, 4.506, 23.101], [2.086, 3.131, 24.571], [6.176, 2.013, 14.736], [9.097, 4.257, 20.937], [2.339, 5.27, 16.898], [0.332, 7.092, 24.193], [6.268, 7.999, 16.049], [3.842, 8.02, 20.496], [9.083, 0.685, 24.617], [9.262, 10.239, 17.442], [7.336, 5.617, 22.809], [2.081, 4.504, 23.1], [3.836, 3.093, 22.614], [3.686, 1.366, 18.972], [3.729, 9.461, 19.071], [7.964, 5.852, 14.864], [10.349, 5.252, 16.194], [9.088, 3.93, 13.452], [9.076, 5.511, 19.075], [4.631, 4.107, 14.747], [8.961, 7.84, 16.795], [7.794, 10.464, 15.48], [3.812, 6.636, 19.004], [2.104, 1.683, 20.802], [7.409, 1.451, 18.733], [10.144, 6.768, 13.478], [0.404, 4.248, 18.979], [1.278, 7.521, 15.973], [5.75, 6.251, 15.007], [0.478, 9.41, 19.126], [6.773, 1.627, 16.501], [2.626, 2.435, 16.389], [2.108, 0.288, 19.415], [9.229, 10.159, 13.956], [0.043, 2.5, 15.458], [7.683, 6.52, 12.435], [9.334, 3.943, 15.328], [7.503, 9.054, 16.864], [1.434, 1.178, 15.87]]}, "structure_after_r2SCAN": {"cell_angstrom": [10.5, 10.5, 30.0], "elements": "O O O O O Si Si O Si Si Si Si O O O O O O Si O O O Si O Si Si O Si Si O O O O O O Si O O O O Si O O O O Si Si Si O O O Si Si Si O O O O O O O Si O O O Si O O Si Si O O Hf Hf O Hf Hf O Hf O O O O O Hf O O O O Hf O O Hf Hf Hf Hf Hf O Hf O O Hf Hf O O O O O O O O Hf O O Hf O Hf O O O O O Hf O O Hf O O O O O Hf O O O O Hf O Hf O O O Hf O O O O O O Lu O O O O O O O O O Lu O Ta O Ta Ta O O Ta Ta Ta", "tags": "11100010101011010011110001001100010111001110101101010011110111000111000021212112221112111112212111112221211122222222222121111112212221112112122211111111111111111111111111", "positions_angstrom": [[8.295, 10.469, 10.816], [1.166, 7.967, 9.791], [8.143, 3.57, 16.295], [3.056, 2.138, 5.496], [9.836, 2.84, 7.789], [6.588, 8.017, 8.746], [8.623, 7.151, 13.609], [6.633, 6.939, 7.541], [2.765, 8.23, 9.544], [5.746, 5.693, 7.053], [6.808, 3.632, 11.064], [9.728, 3.36, 6.234], [8.701, 1.726, 13.506], [2.331, 0.962, 14.209], [7.892, 8.933, 8.591], [10.5, 10.599, 12.366], [4.562, 0.267, 6.663], [6.863, 2.815, 7.729], [7.789, 6.465, 10.814], [2.365, 1.09, 11.61], [8.18, 2.802, 11.236], [6.632, 7.418, 10.21], [1.737, 2.535, 6.33], [1.404, 1.349, 7.406], [3.181, 6.99, 6.909], [0.387, 6.553, 10.064], [0.522, 5.616, 8.738], [4.098, 9.515, 7.53], [9.194, 2.864, 12.482], [3.988, 9.947, 12.842], [2.936, 9.624, 8.682], [5.341, 8.984, 8.419], [10.031, 4.957, 6.36], [0.234, 2.659, 12.063], [1.696, 6.51, 6.508], [0.768, 1.238, 11.479], [3.668, 8.216, 10.87], [0.064, 10.444, 15.134], [3.284, 7.019, 8.544], [5.412, 4.876, 8.415], [3.304, 0.895, 12.91], [0.533, 1.4, 9.889], [7.344, 4.991, 10.388], [1.871, 3.975, 7.098], [6.112, 3.928, 12.487], [6.883, 3.196, 6.134], [1.199, 6.687, 12.912], [1.336, 6.363, 15.737], [3.531, 8.483, 6.407], [1.695, 5.811, 14.21], [0.426, 2.668, 5.374], [3.672, 8.368, 12.514], [5.512, 3.273, 8.529], [0.095, 1.511, 8.361], [9.293, 6.81, 10.292], [8.387, 8.744, 13.734], [1.072, 5.957, 11.438], [1.735, 10.957, 17.143], [6.562, 4.777, 6.005], [4.274, 2.173, 13.029], [7.212, 7.38, 18.627], [8.549, 10.147, 9.357], [9.449, 0.382, 8.264], [4.343, 6.039, 6.329], [8.344, 2.953, 5.526], [5.288, 3.236, 13.706], [5.736, 2.896, 10.08], [4.657, 7.433, 13.332], [0.892, 5.282, 7.2], [4.426, 1.811, 6.287], [4.299, 2.592, 7.71], [5.72, 2.302, 5.439], [7.332, 2.429, 24.027], [0.301, 3.509, 20.326], [2.08, 1.286, 24.446], [0.247, 9.208, 17.037], [3.832, 2.436, 24.026], [5.595, 10.062, 20.733], [9.12, 0.848, 19.174], [2.077, 6.539, 24.454], [0.329, 3.689, 22.448], [9.08, 8.979, 24.396], [9.043, 2.368, 20.532], [7.291, 9.924, 18.792], [3.85, 3.426, 20.34], [5.584, 1.285, 24.45], [0.422, 1.957, 18.89], [3.771, 4.632, 18.693], [2.149, 4.822, 20.743], [7.343, 3.503, 20.26], [0.523, 7.489, 18.494], [0.327, 6.214, 22.64], [3.827, 7.689, 24.024], [0.328, 8.561, 20.398], [9.08, 10.347, 22.918], [5.642, 6.13, 18.956], [7.322, 8.585, 20.338], [5.515, 4.825, 20.716], [2.085, 6.088, 19.035], [9.105, 7.537, 20.433], [9.077, 6.537, 24.457], [0.329, 2.432, 24.027], [5.581, 10.35, 22.921], [7.286, 4.808, 18.784], [5.579, 6.541, 24.454], [2.043, 7.504, 20.594], [5.442, 3.031, 17.066], [5.618, 2.3, 20.388], [7.332, 0.964, 22.629], [5.579, 3.728, 24.401], [9.08, 3.724, 24.41], [2.079, 10.353, 22.918], [2.076, 8.98, 24.39], [0.329, 8.94, 22.437], [7.33, 7.686, 24.026], [0.329, 0.967, 22.632], [9.079, 5.096, 22.935], [7.339, 3.687, 22.448], [5.576, 8.982, 24.396], [2.087, 10.123, 20.799], [3.83, 8.941, 22.438], [2.096, 8.017, 12.84], [4.0, 4.389, 16.635], [5.603, 7.513, 20.58], [9.054, 10.064, 20.769], [5.447, 0.758, 19.064], [5.307, 5.897, 16.846], [7.334, 8.936, 22.44], [3.828, 6.214, 22.641], [5.945, 0.443, 17.033], [3.833, 0.967, 22.634], [5.58, 5.102, 22.932], [2.081, 3.727, 24.402], [6.282, 2.374, 14.644], [9.088, 4.84, 20.751], [2.377, 5.737, 16.803], [0.328, 7.688, 24.024], [6.329, 8.372, 15.915], [3.844, 8.584, 20.337], [9.078, 1.281, 24.448], [9.239, 10.71, 17.297], [7.331, 6.213, 22.64], [2.077, 5.1, 22.93], [3.831, 3.689, 22.444], [3.67, 1.928, 18.819], [3.723, 10.019, 18.909], [8.07, 6.172, 14.801], [10.377, 5.666, 16.113], [9.141, 4.26, 13.304], [9.084, 6.096, 18.846], [4.699, 4.449, 14.622], [9.008, 8.275, 16.701], [7.795, 10.749, 15.329], [3.822, 7.204, 18.836], [2.085, 2.256, 20.643], [7.436, 2.006, 18.533], [10.18, 7.026, 13.318], [0.416, 4.822, 18.828], [1.269, 7.951, 15.825], [5.82, 6.608, 14.89], [0.454, 9.975, 18.983], [6.83, 2.046, 16.435], [2.669, 2.892, 16.149], [2.089, 0.854, 19.258], [9.224, 10.452, 13.87], [0.069, 2.934, 15.314], [7.687, 6.662, 12.393], [9.34, 4.392, 15.201], [7.507, 9.443, 16.791], [1.455, 1.634, 15.692]]}, "run_times": ["melt and quench of 2 cells with the learned potential PET-MAD, 64 runs (170 atoms): 3,289 to 6,056 s each on 4 vCPUs (AMD EPYC, Intel Xeon).", "r²SCAN relaxation, 127 runs (170 atoms): 133 to 1,243 s each on 16 vCPUs (AMD EPYC, Intel Xeon).", "HSE06 single point, 4 runs (170 atoms): 658 to 1,104 s each on 16 vCPUs (AMD EPYC, Intel Xeon)."]}